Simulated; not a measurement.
{"formula": "Ag3PoF7", "space_group": "Cm", "property": "refractive index and optical absorption", "method": {"name": "r²SCAN by independent particles, moved to HSE06's gap, without excitons, local fields, phonons or spin–orbit coupling", "program": "dft", "known_error": "In our tests on 54 crystals with direct gaps over 1.2 eV, it missed the refractive index measured below the gap by 3% on average, while Abbe numbers were about a quarter too high, and absorption near the edge was often only half the measured."}, "notes": ["If p, d or f levels of Po form a band edge, spin–orbit coupling mixes them, which can brighten a weak or forbidden transition, though not one that parity forbids, and can shrink the spread between polarisations.", "The onsets share the error of HSE06's gap. We have no test against measurement on compounds of Po or At, and in our tests on 56 of Tl, Pb or Bi, HSE06 without spin–orbit coupling missed the measured gap by 0.5 eV on average, and was usually too wide.", "Coordinates of k are in the reciprocal axes of the conventional cell.", "The remaining notes are on the crystal's structure and ground state.", "Nearly all the compounds of Po from which the hull is built are copies of like elements' compounds, so a missing competing phase is likelier than usual.", "Without spin–orbit coupling, the gap in r²SCAN of a compound of Pb, Bi or Po can be far wider than the real one, as it is in PbTe and Bi₂Te₃.", "With spin–orbit coupling a gap in r²SCAN is usually too narrow, so it needn't be nearer the real one than the gap without."], "caution": "Some of these results are doubtful; see the notes after them.", "values": {"refractive_index_at_long_wavelengths": 1.77, "electronic_permittivity": 3.13, "refractive_index_at_589_nm": 1.81, "refractive_index_at_589_nm_by_polarisation": {"nearly perpendicular to the bc plane": 1.79, "along b": 1.8, "at 5° from c": 1.83}, "birefringence_at_long_wavelengths": 0.035, "birefringence_at_589_nm": 0.044, "abbe_number": 27, "onset_of_direct_absorption_at_1_per_μm_eV": 4.0, "onset_above_band_gap_eV": 0.05, "onset_of_direct_absorption_at_10_per_μm_eV": 4.43, "direct_absorption_at_589_nm_per_μm": 0, "efficiency_of_an_ideal_solar_cell_0.5_μm_thick_by_direct_absorption_percent": 0.0}, "structure": {"cell": {"a": 7.769, "b": 7.873, "c": 6.412, "beta": 119.89}, "sites": [["Ag", "2a", 0, 0, 0], ["Ag", "4b", -0.0246, 0.2131, 0.3699], ["Po", "2a", 0.4283, 0, 0.871], ["F", "2a", 0.0941, 0, 0.6894], ["F", "2a", 0.3548, 0, 0.1741], ["F", "2a", 0.6621, 0, 0.7876], ["F", "4b", 0.1233, 0.3017, 0.1154], ["F", "4b", 0.3324, 0.204, 0.6157]], "relaxed_in": "r²SCAN", "starting_structure": "a guess, made by putting other elements into another crystal's structure, with its cell estimated from like compounds, by learned potentials and a fit to DFT's volumes"}, "ground_state": {"method": "r²SCAN", "program": "dft", "energy_above_hull_meV_per_atom": 0, "magnetic_order": "none"}, "notes_on_the_results": {"notes": ["Every transition is moved up by 1.37 eV, which makes the least direct gap 4.00 eV, as in HSE06. The band gap in HSE06 is 3.95 eV, and without phonons nothing is absorbed between the two.", "The transition across r²SCAN's least direct gap, at a point near k = (0.04, 0, 0.26), is weak: its Kane energy 2|p|²/m is 0.11 eV, as a mean over polarisations. No transition at that point up to 3.0 eV higher has a mean Kane energy of 1 eV.", "Some polarisation reaches 1 per μm at 4.00 eV, and at 4.11 eV all of them do, a spread of 0.11 eV. The first polarisation lies at 25° from c and the last along b, 90° apart.", "Up to 11 eV, the mean ε₂, smoothed by 0.1 eV, has peaks of 1.4 at 4.8 eV, 2.3 at 6.2 eV, 2.5 at 7.7 eV and 2.8 at 10.2 eV.", "Spin–orbit coupling, which is left out, narrows the least direct gap by 0.30 eV, and may move the onsets by as much.", "The remaining notes are on the crystal's structure and ground state.", "The crystal's relaxation moved far from the starting structure."]}, "run_times": {"this_property": ["HSE06 single point with band energies (11 atoms, 60 k-points, bands at 7 k-points): 74 s on 16 vCPUs (Intel Xeon).", "r²SCAN single point with independent-particle optics, 2 runs (11 atoms, 100 k-points): 41 s (1 k-point for the optics, 19 empty bands) and 5.9 min (36 empty bands, k·p interpolation between the k-points) on 4 vCPUs (Intel Xeon).", "Together these used 46 vCPU-minutes."]}}